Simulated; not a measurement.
{"formula": "KMoCl5", "space_group": "C2/c", "property": "refractive index and optical absorption", "method": {"name": "r²SCAN+U+rVV10 by independent particles, moved to HSE06's gap, without excitons, local fields, phonons or spin–orbit coupling", "program": "dft", "known_error": "We have no test on magnets, and in our tests on 54 other crystals with direct gaps over 1.2 eV, it missed the refractive index measured below the gap by 3% on average."}, "notes": ["In a magnet one shift for all transitions is crude, and those within an ion's own shell, which colour many such crystals, are missing. Local fields would lower the index and the absorption most for light polarised perpendicular to its layers. In our tests on four layered semiconductors, that index less the one within the layers was 0.2 to 0.6 too high, so a large birefringence may be half the real one, and a small one many times too small or of the wrong sign.", "The onsets share the error of HSE06's gap. In our one test on a magnet of a 4d or 5d metal HSE06's gap was about 2 eV wider than the measured one, and in 44 magnetic insulators of 3d metals it missed by 0.7 eV on average.", "The remaining notes are on the crystal's structure and ground state.", "r²SCAN+U+rVV10 can choose the wrong magnetic order, or give one to a crystal that really has none."], "caution": "Some of these results are doubtful; see the notes after them.", "structure": {"cell": {"a": 12.442, "b": 6.913, "c": 9.752, "beta": 111.83}, "sites": [["K", "4e", 0, 0.4867, 0.25], ["Mo", "4a", 0, 0, 0], ["Cl", "4e", 0, 0.9303, 0.25], ["Cl", "8f", 0.1266, 0.2674, 0.5395], ["Cl", "8f", 0.1573, 0.2124, 0.1029]], "relaxed_in": "r²SCAN+U+rVV10 (U = 2.7 eV on Mo)", "starting_structure": "a calculated one from the Alexandria database"}, "values": {"refractive_index_at_long_wavelengths": 1.98, "electronic_permittivity": 3.92, "refractive_index_at_589_nm": 2.13, "refractive_index_at_589_nm_by_polarisation": {"at 3° from c": 1.94, "along b": 2.22, "nearly perpendicular to the bc plane": 2.23}, "birefringence_at_long_wavelengths": 0.186, "birefringence_at_589_nm": 0.29, "abbe_number": null, "onset_of_direct_absorption_at_1_per_μm_eV": 1.76, "onset_above_band_gap_eV": 0.04, "onset_of_direct_absorption_at_10_per_μm_eV": 2.6, "direct_absorption_at_589_nm_per_μm": 1.4, "efficiency_of_an_ideal_solar_cell_0.5_μm_thick_by_direct_absorption_percent": 23.9}, "ground_state": {"method": "r²SCAN+U+rVV10", "program": "dft", "energy_above_hull_meV_per_atom": 85, "magnetic_order": "antiferromagnetic"}, "notes_on_the_results": {"notes": ["Every transition is moved up by 0.43 eV, which makes the least direct gap 1.72 eV, as in HSE06. That is also its band gap.", "The transition across r²SCAN+U+rVV10's least direct gap is forbidden or nearly so: its Kane energy 2|p|²/m is under 0.01 eV. The first transition at that point whose mean Kane energy is 1 eV or more lies 1.84 eV higher.", "Some polarisation reaches 1 per μm at 1.74 eV, and at 2.71 eV all of them do, a spread of 0.97 eV. The first polarisation lies at 40° from a and the last at 3° from c, 69° apart.", "Up to 9 eV, the mean ε₂, smoothed by 0.1 eV, has 6 peaks, of which the lowest in energy and the most prominent are 2.6 at 2.7 eV, 2.8 at 3.9 eV, 3.8 at 6.5 eV and 2.3 at 7.6 eV.", "Light of 589 nm lies above the direct gap, so the index there is the real part of a complex one, which we haven't tested and which can change fast with the wavelength. The mean index rises by 0.3550 from 656 to 486 nm, for an Abbe number of 3.2, which doesn't count, since the crystal absorbs at or near those wavelengths.", "Sunlight (AM1.5G) offers 22.0 mA/cm² above the band gap of 1.72 eV, of which a film 500 nm thick on a mirror, with no reflection at its front, absorbs 18.4. With only the radiative loss of a perfect absorber with that gap, a film's efficiency would be 23.9%.", "The remaining notes are on the crystal's structure and ground state.", "The gap in r²SCAN+U+rVV10 may be too narrow, but a U on Mo or W can also open a gap in a crystal that is really a metal."]}, "run_times": {"this_property": ["HSE06 single point with band energies, 2 runs (28 atoms, 12 k-points, bands at 8 k-points, spin-polarised): 85 s to 1.9 min each on 32 vCPUs (Intel Xeon).", "PBEsol+U single point, 2 runs (28 atoms, 9 k-points, spin-polarised): 21 to 89 s each on 4 vCPUs (Intel Xeon).", "PBEsol+U search for the lowest filling of the orbitals (28 atoms, 9 k-points, spin-polarised, light settings): 5.2 min on 4 vCPUs (Intel Xeon).", "r²SCAN+U+rVV10 single point with independent-particle optics (28 atoms, 60 k-points, 30-point k-mesh for the optics, 274 bands, k·p interpolation between the k-points, spin-polarised): 2.7 min on 16 vCPUs (Intel Xeon).", "r²SCAN+U+rVV10 single point with independent-particle optics (28 atoms, 60 k-points, 1 k-point for the optics, 63 empty bands, spin-polarised): 2.0 min on 16 vCPUs (Intel Xeon).", "Together these used 3.5 vCPU-hours."]}}